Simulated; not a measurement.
{"formula": "SrCo2P2", "space_group": "I4/mmm", "property": "Bader charges", "method": {"name": "r²SCAN, with Bader's analysis of the density", "program": "our DFT code", "known_error": "In our tests on over 100 crystals, our DFT code's and VASP's mean charges of an element differed by 0.01 e in the median, and by about 0.3 e at most, in perchlorates, where our DFT code's match a calculation with all the electrons."}, "notes": ["A Bader charge is not an oxidation state: in a salt it's usually smaller, and in an alloy it also counts how the atoms share the space.", "Our own script averages the atoms' charges, and gives any maximum of the density on a bond between two like atoms of a non-metal or metalloid to those atoms.", "Electrons between the atoms, as in an electride, count as an atom's unless the density has a maximum there.", "The remaining notes are on the crystal's structure and ground state.", "r²SCAN can give a metal moments that are too large, or that the real one lacks, and can choose the wrong order."], "caution": "The crystal's structure or ground state is in some doubt; see the notes after the results.", "structure": {"cell": {"a": 3.791, "c": 11.459}, "sites": [["Sr", "2a", 0, 0, 0], ["Co", "4d", 0, 0.5, 0.25], ["P", "4e", 0, 0, 0.3462]], "relaxed_in": "r²SCAN", "starting_structure": "a measured one from the Crystallography Open Database"}, "values": {"mean_charges_e": {"Sr": 1.42, "Co": 0.12, "P": -0.83}, "mean_basin_volumes_Å3": {"Sr": 18.0, "Co": 11.8, "P": 20.4}}, "ground_state": {"method": "r²SCAN", "program": "our DFT code", "energy_above_hull_meV_per_atom": 0, "magnetic_order": "ferromagnetic", "kind_of_order_is_decided_in_this_method": false}, "notes_on_the_results": {"notes": ["The remaining notes are on the crystal's structure and ground state.", "The magnetic order is undecided, since the lowest states are too close to rank with confidence."]}, "run_times": {"this_property": ["Our DFT code, r²SCAN single point with Bader charges (5 atoms, 1,600 k-points, spin-polarised): 48 s on 4 vCPUs (Intel Xeon)."]}}